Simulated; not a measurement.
{"formula": "YScCTe", "space_group": "P6_3mc", "property": "optical response and colour of a metal", "method": {"name": "r²SCAN", "program": "dft", "known_error": "In our tests on 21 metals, its reflectance near 633 nm missed the measured one by 4 percentage points in the median, but by 19 to 28 in copper, TiN and AuAl₂, and in an earlier test by 38 in VN."}, "notes": ["The spectrum is that of independent particles, without local fields or spin–orbit coupling. The free electrons' damping isn't calculated, but taken as 0.1 eV. The transitions between bands are smeared by 0.1 eV, and their lifetimes, which would smooth peaks and dips, are left out.", "A reflectance is a flat surface's at normal incidence, and the colour is that of its mirror reflection in daylight. They and ε are means over polarisations. The film is free-standing and has that mean ε, and the sunlight is AM1.5G. The sphere is far smaller than the wavelength, and a value for a range is a mean over photon energy. The dip is the lowest clear local minimum from 390 to 750 nm, and its place is only rough.", "The lowest plasmon is taken as the first energy at which ε₁ rises through zero with an ε₂ under 2, or under 5 if that zero is sharp. The strongest peak of energy loss can lie far higher."], "structure": {"cell": {"a": 3.729, "c": 13.519}, "sites": [["Y", "2b", "1/3", "2/3", 0], ["Sc", "2b", "1/3", "2/3", 0.3157], ["C", "2a", 0, 0, 0.4036], ["Te", "2b", "1/3", "2/3", 0.6665]], "relaxed_in": "r²SCAN", "starting_structure": "a calculated one from the Open Quantum Materials Database"}, "values": {"unscreened_plasma_energy_of_free_electrons_eV": 2.04, "least_unscreened_plasma_energy_over_polarisations_eV": 1.38, "polarisation_of_plasmon_and_onset": "across c", "lowest_plasmon_eV": 0.63, "interband_onset_eV": null, "width_of_clear_window_above_plasmon_eV": 0.0, "reflectance_percent": {"450 nm": 29, "550 nm": 41, "633 nm": 37, "650 nm": 37}, "permittivity_at_633_nm": {"ε1": 11, "ε2": 10}, "dip_in_reflectance": {"wavelength_nm": 450, "reflectance_percent": 29}, "interband_ε2": {"0.5 eV": 3.9, "0.75 eV": 0.56, "1 eV": 4.5, "1.25 eV": 8.5, "1.5 eV": 11, "2 eV": 11, "3 eV": 7.4, "5 eV": 8.8}, "colour_CIELAB": {"L*": 68, "a*": -3, "b*": 11, "C*": 12}, "sunlight_absorbed_by_an_opaque_piece_percent": 63, "daylight_through_a_10_nm_film_percent": 36, "width_of_hyperbolic_range_eV": 0.0, "absorption_of_a_small_sphere_in_water_um2_per_um3": {"400 to 700 nm": 13, "700 to 1350 nm": 3.8}, "mean_interband_ε2_from_800_to_2500_nm": 5.4}, "ground_state": {"method": "r²SCAN", "program": "dft", "energy_above_hull_meV_per_atom": 63, "magnetic_order": "none"}, "notes_on_the_results": {"notes": ["The free electrons' plasma energy is 2.04 eV (2.3 across c and 1.4 along c). The plasmon is given for light polarised across c, where the crystal conducts best. With the transitions between bands, the lowest plasmon lies at 0.63 eV, where that polarisation's ε₁ rises through zero and ε₂, with the free electrons' part, is 3.8. With such a loss a zero counts only if its width is under a fifth of its energy, and this one's width is 0.12 eV, which depends on the assumed damping. By axis, the lowest plasmons are: 0.63 eV across c and none under 8 eV (a zero at 0.37 eV is too damped) along c.", "Up to 8 eV, the mean ε₂ of the transitions between bands has local peaks of 13 at 2.2 eV and 12 at 4.4 eV. For light polarised across c, the ε₂ of the transitions between bands is already over 1 at 0.3 eV, the lowest energy that is looked at, so no onset is given. It is over 1 at the plasmon, so no clear window, in which it would stay under 1, opens there.", "At 633 nm, by axis, ε is 6.1 + 8.7i across c and 20 + 13i along c. Depending on the polarisation, it reflects 33% across c and 45% along c, a contrast of 12 points.", "Between 0.5 and 5 eV, a small sphere of it in water absorbs with its most prominent peak at 0.60 eV, where its cross-section for each volume is 8.5 μm² per μm³ and ε is −2.0 + 4.6i for the polarisation that absorbs most. By 5 eV that cross-section has risen further, to 46. The sphere's plasmon needs ε₁ near −3.5 and a small ε₂.", "From 6.10 eV to 6.72 eV, ε₁ is negative for one polarisation and positive for another, and that is the widest of several such stretches. But to count as hyperbolic it has to be larger in size than ε₂ in both, and no such range is 0.05 eV wide. Within that stretch it comes nearest at 6.45 eV, where ε is 0.72 + 6.9i across c and −0.73 + 7.3i along c."]}, "run_times": {"this_property": ["r²SCAN single point with independent-particle optics (8 atoms, 576 k-points, 110 bands, k·p interpolation between the k-points): 93 s on 4 vCPUs (AMD EPYC)."]}}